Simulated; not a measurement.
{"material": "amorphous Zr₀.₇Si₀.₃O₁.₄₅N₀.₃₆ on GaN", "family": "amorphous insulators on GaN and silicon carbide", "design": {"channel": "GaN", "host": "Zr", "guest": "Si", "share": 0.3, "nitrogen": 0.2}, "what": "one cell of amorphous Zr₀.₇Si₀.₃O₁.₄₅N₀.₃₆", "formula": "Zr26N14O53Si11", "method": "Quenched from the melt with the learned potential PET-MAD, which also gave the vibrations, and relaxed with its cell in r²SCAN (our DFT code). The gap with vibrations is from one snapshot, so its difference from the gap at rest is noisy. A gap is at Γ. It passes over one filled level for every 20 anions, and up to as many empty ones that are spread over fewer than ten atoms. The optical permittivity is from r²SCAN in VASP.", "check_against_measurements": {"summary": "Barriers for holes were compared with 18 photoemission values from three groups, mostly of simple oxides on GaN. A change of insulator within one group's values was 0.63 eV off, against 1.03 eV for predicting no change, but among the metal oxides alone it was hardly better than predicting no change. Barriers for electrons failed the same check (1.6 eV off, no better than no change), and oxynitrides, the interface's own dipole and the other properties are unchecked.", "properties": {"barrier for holes": {"bar": "missed, with an error in a change of 0.63 eV, where 0.5 was allowed and predicting no change gives 1.03", "least_change_taken_as_resolved": "0.65 eV"}}, "failed": {"barrier for electrons": "an error in a change of 1.63 eV, against a bar of 0.50 and 1.60 for predicting no change"}}, "known_limit": "Against 12 measured cases on GaN and SiC, ten of this method's conduction edges were within about 0.8 eV, as often high as low. MgO's was about 3 eV too low, and that of an oxide of Al and Ti 1.5 eV too high. So a change in the barrier for electrons between insulators was no better than predicting none.", "caveats": ["By our own rule, a cell is partly crystallised if its cations' strongest Bragg peak is over half a perfect crystal's. Glassy ones have 0.15 to 0.4 of it, and some lie between.", "The hybrid's gaps of these glasses can miss those of real films by about 2 eV either way. Silica's is 9.9 eV against a measured 8.9 (Afanas'ev and Stesmans, 2000), and MgO's barriers on GaN are 2.3 eV for holes and 0.1 for electrons, against a measured 1.2 and 2.8 (Supardan and colleagues, 2019)."], "quench_ps": 13.8, "partly_crystallised": false, "density_g_cm3": 4.49, "optical_permittivity_zz": 4.305, "gap_ev": {"r2scan": 3.424, "hse06": 4.338, "dielectric_dependent_pbe0": 4.947, "dielectric_dependent_pbe0_with_vibrations": 5.065}, "cations": {"Si": {"anions_around": 4.0, "median_bond_angstrom": 1.66}, "Zr": {"anions_around": 6.115, "median_bond_angstrom": 2.139}}, "largest_force_left_ev_angstrom": 0.033, "structure_from_learned_potential": {"lattice_angstrom": [[11.132, 0.0, 0.0], [0.0, 11.132, 0.0], [0.0, 0.0, 11.132]], "sites_fractional": [["Si", 0.1096, 0.194, 0.0411], ["O", 0.7121, 0.8732, 0.3587], ["O", 0.0054, 0.8754, 0.598], ["Si", 0.9253, 0.8662, 0.1492], ["O", 0.4219, 0.8619, 0.8184], ["N", 0.5891, 0.3097, 0.109], ["O", 0.8763, 0.4131, 0.8307], ["Zr", 0.5996, 0.3407, 0.5311], ["O", 0.2304, 0.8536, 0.3203], ["O", 0.9395, 0.912, 0.2934], ["O", 0.0615, 0.5363, 0.0776], ["O", 0.0785, 0.1701, 0.1825], ["O", 0.9274, 0.2577, 0.4411], ["N", 0.7982, 0.7969, 0.1005], ["Zr", 0.0191, 0.7917, 0.7625], ["Si", 0.8616, 0.3474, 0.5343], ["Zr", 0.503, 0.4802, 0.0748], ["O", 0.6442, 0.2401, 0.8775], ["Si", 0.4686, 0.5275, 0.6692], ["Zr", 0.0162, 0.298, 0.7617], ["O", 0.8182, 0.0171, 0.8784], ["Si", 0.7163, 0.2363, 0.1672], ["Zr", 0.728, 0.68, 0.9702], ["O", 0.0617, 0.6439, 0.676], ["N", 0.283, 0.8593, 0.074], ["O", 0.4813, 0.0173, 0.3757], ["O", 0.3971, 0.4832, 0.2288], ["Zr", 0.3523, 0.1537, 0.3686], ["O", 0.8408, 0.5481, 0.0381], ["O", 0.8735, 0.6989, 0.8473], ["O", 0.1024, 0.6931, 0.9044], ["O", 0.5963, 0.1362, 0.5636], ["Zr", 0.2885, 0.9548, 0.9056], ["Zr", 0.6403, 0.9889, 0.9679], ["O", 0.0589, 0.3943, 0.242], ["Zr", 0.8759, 0.8526, 0.4585], ["N", 0.2629, 0.6386, 0.4591], ["N", 0.9769, 0.9839, 0.0692], ["Zr", 0.3489, 0.4633, 0.4075], ["Si", 0.8097, 0.5723, 0.4254], ["O", 0.7651, 0.2801, 0.6307], ["Si", 0.5344, 0.7863, 0.7596], ["Zr", 0.0877, 0.2562, 0.3578], ["Zr", 0.4328, 0.7419, 0.4933], ["Zr", 0.0879, 0.5594, 0.5235], ["O", 0.6303, 0.5153, 0.9216], ["Zr", 0.6651, 0.0432, 0.4117], ["N", 0.7553, 0.12, 0.0718], ["O", 0.5082, 0.643, 0.7505], ["Zr", 0.6543, 0.7669, 0.2236], ["Zr", 0.1594, 0.9445, 0.5082], ["Zr", 0.908, 0.4905, 0.1973], ["Zr", 0.7642, 0.0914, 0.6908], ["O", 0.4346, 0.3403, 0.9433], ["O", 0.4572, 0.3097, 0.4229], ["O", 0.9841, 0.1974, 0.9609], ["O", 0.1895, 0.3144, 0.0243], ["N", 0.4796, 0.55, 0.5171], ["N", 0.5662, 0.8974, 0.1195], ["O", 0.8119, 0.6896, 0.5096], ["O", 0.5945, 0.6324, 0.1079], ["O", 0.6907, 0.1827, 0.304], ["N", 0.7978, 0.0004, 0.5394], ["O", 0.3327, 0.4995, 0.7156], ["N", 0.753, 0.4419, 0.479], ["O", 0.4811, 0.7663, 0.3216], ["O", 0.1052, 0.4488, 0.8479], ["Zr", 0.4148, 0.9071, 0.2114], ["N", 0.5452, 0.8349, 0.6146], ["O", 0.3226, 0.0644, 0.2084], ["Zr", 0.6959, 0.3935, 0.8124], ["O", 0.3227, 0.8902, 0.5552], ["O", 0.3092, 0.535, 0.0165], ["O", 0.3452, 0.0772, 0.7704], ["O", 0.7689, 0.6052, 0.2877], ["O", 0.3503, 0.1482, 0.5624], ["O", 0.4936, 0.1007, 0.9868], ["O", 0.201, 0.6238, 0.2352], ["O", 0.9744, 0.4067, 0.6101], ["O", 0.1513, 0.8994, 0.8174], ["O", 0.0598, 0.7351, 0.4209], ["O", 0.6387, 0.8036, 0.8647], ["Si", 0.187, 0.7154, 0.3498], ["Zr", 0.2167, 0.4389, 0.1578], ["O", 0.6067, 0.0232, 0.7737], ["N", 0.1686, 0.0857, 0.384], ["O", 0.2663, 0.3045, 0.2879], ["N", 0.2027, 0.2689, 0.7482], ["Zr", 0.473, 0.0077, 0.6471], ["O", 0.1936, 0.0808, 0.008], ["Zr", 0.9765, 0.5538, 0.9122], ["Si", 0.5369, 0.2392, 0.9818], ["Zr", 0.1458, 0.9869, 0.1867], ["Si", 0.2551, 0.1496, 0.6768], ["N", 0.5566, 0.4057, 0.692], ["O", 0.0514, 0.7856, 0.149], ["O", 0.951, 0.531, 0.3948], ["O", 0.1796, 0.4048, 0.4706], ["Si", 0.8846, 0.0811, 0.9971], ["O", 0.9303, 0.1543, 0.7238], ["O", 0.1453, 0.0686, 0.6312], ["Zr", 0.1867, 0.7016, 0.0594], ["Zr", 0.2768, 0.4012, 0.8524], ["O", 0.8213, 0.3397, 0.1834]]}, "structure_after_r2scan": {"lattice_angstrom": [[11.145, -0.24, 0.072], [-0.24, 11.139, -0.087], [0.072, -0.087, 11.103]], "sites_fractional": [["Si", 0.1095, 0.192, 0.0417], ["O", 0.7112, 0.8677, 0.3602], ["O", 0.9995, 0.8744, 0.602], ["Si", 0.9256, 0.8659, 0.1491], ["O", 0.4273, 0.863, 0.8216], ["N", 0.5822, 0.3044, 0.1113], ["O", 0.8761, 0.4072, 0.8324], ["Zr", 0.6019, 0.3258, 0.5289], ["O", 0.2363, 0.8568, 0.3205], ["O", 0.9409, 0.9086, 0.2956], ["O", 0.0608, 0.5337, 0.0772], ["O", 0.0792, 0.17, 0.1844], ["O", 0.9264, 0.2541, 0.4429], ["N", 0.7997, 0.79, 0.1026], ["Zr", 0.0239, 0.7925, 0.7646], ["Si", 0.862, 0.3457, 0.5346], ["Zr", 0.4998, 0.4767, 0.0767], ["O", 0.635, 0.2403, 0.8773], ["Si", 0.4785, 0.5327, 0.6687], ["Zr", 0.0182, 0.2985, 0.7607], ["O", 0.8161, 0.0166, 0.8781], ["Si", 0.7093, 0.2355, 0.1657], ["Zr", 0.73, 0.6776, 0.9657], ["O", 0.0671, 0.6464, 0.6742], ["N", 0.2879, 0.863, 0.073], ["O", 0.4781, 0.0177, 0.3769], ["O", 0.3936, 0.4865, 0.2318], ["Zr", 0.3518, 0.1567, 0.366], ["O", 0.8403, 0.5505, 0.0394], ["O", 0.8751, 0.6934, 0.8455], ["O", 0.1021, 0.6914, 0.9043], ["O", 0.5982, 0.1319, 0.5605], ["Zr", 0.2979, 0.9619, 0.9092], ["Zr", 0.6365, 0.9899, 0.9638], ["O", 0.0566, 0.3952, 0.247], ["Zr", 0.8724, 0.851, 0.4606], ["N", 0.2608, 0.6381, 0.4521], ["N", 0.9707, 0.9878, 0.0716], ["Zr", 0.349, 0.4649, 0.4124], ["Si", 0.8057, 0.5682, 0.4249], ["O", 0.7664, 0.2775, 0.6338], ["Si", 0.5404, 0.7912, 0.7606], ["Zr", 0.0871, 0.2537, 0.3583], ["Zr", 0.4293, 0.745, 0.4911], ["Zr", 0.0854, 0.5605, 0.5215], ["O", 0.6322, 0.5091, 0.9224], ["Zr", 0.6637, 0.037, 0.4064], ["N", 0.7505, 0.122, 0.0683], ["O", 0.5255, 0.6455, 0.7546], ["Zr", 0.6515, 0.7654, 0.2204], ["Zr", 0.1583, 0.9399, 0.5069], ["Zr", 0.9075, 0.4908, 0.1975], ["Zr", 0.7662, 0.0886, 0.6895], ["O", 0.4297, 0.3356, 0.9457], ["O", 0.4588, 0.3154, 0.4211], ["O", 0.9858, 0.196, 0.9611], ["O", 0.1896, 0.3154, 0.0269], ["N", 0.4761, 0.5649, 0.5193], ["N", 0.5713, 0.8988, 0.1213], ["O", 0.8059, 0.6859, 0.5108], ["O", 0.5898, 0.6326, 0.1039], ["O", 0.6847, 0.1809, 0.303], ["N", 0.7953, 0.9998, 0.5355], ["O", 0.3439, 0.502, 0.7223], ["N", 0.7546, 0.4335, 0.4775], ["O", 0.4777, 0.7686, 0.3176], ["O", 0.1076, 0.4482, 0.8503], ["Zr", 0.4165, 0.9101, 0.2118], ["N", 0.5435, 0.8381, 0.6143], ["O", 0.3269, 0.0676, 0.207], ["Zr", 0.6953, 0.39, 0.8092], ["O", 0.3201, 0.8912, 0.5591], ["O", 0.3119, 0.5346, 0.0178], ["O", 0.3468, 0.0817, 0.7692], ["O", 0.7655, 0.5984, 0.2877], ["O", 0.3517, 0.1512, 0.5611], ["O", 0.4837, 0.0943, 0.9847], ["O", 0.1982, 0.6306, 0.2295], ["O", 0.9737, 0.4097, 0.6107], ["O", 0.16, 0.899, 0.8212], ["O", 0.0647, 0.7416, 0.4245], ["O", 0.6449, 0.8105, 0.8661], ["Si", 0.1884, 0.7183, 0.3479], ["Zr", 0.213, 0.4422, 0.1612], ["O", 0.6047, 0.0252, 0.7719], ["N", 0.1671, 0.0833, 0.3824], ["O", 0.2641, 0.3053, 0.2908], ["N", 0.2035, 0.2692, 0.7476], ["Zr", 0.4697, 0.0073, 0.6452], ["O", 0.1935, 0.0811, 0.0098], ["Zr", 0.9762, 0.5502, 0.9129], ["Si", 0.5279, 0.2354, 0.9826], ["Zr", 0.1469, 0.9888, 0.1882], ["Si", 0.2566, 0.1498, 0.677], ["N", 0.563, 0.4103, 0.6828], ["O", 0.0563, 0.7962, 0.1437], ["O", 0.9486, 0.5359, 0.3934], ["O", 0.1786, 0.4058, 0.4753], ["Si", 0.8817, 0.0806, 0.9987], ["O", 0.9334, 0.1525, 0.7189], ["O", 0.1479, 0.0616, 0.6339], ["Zr", 0.1891, 0.7046, 0.0564], ["Zr", 0.2782, 0.4045, 0.8553], ["O", 0.8174, 0.3394, 0.1818]]}, "run_times": ["r²SCAN and HSE06 on the channel's crystal in our DFT code (4 atoms): 11 s on 16 vCPUs (Intel Xeon).", "melt, quench and vibrations of the glass with PET-MAD, 6 runs (104 atoms): 2,156 to 2,627 s each on 4 vCPUs (AMD EPYC).", "r²SCAN relaxation of the glass in our DFT code, 6 runs (104 atoms): 199 to 451 s each on 16 vCPUs (AMD EPYC, Intel Xeon).", "levels of the glass in our DFT code, once with HSE06 and twice with dielectric-dependent PBE0, 6 runs (104 atoms): 193 to 361 s each on 16 vCPUs (AMD EPYC, Intel Xeon).", "melt and quench of the insulator on the channel with PET-MAD, 10 runs (289 atoms): 654 to 1,839 s each on 16 vCPUs (AMD EPYC, Intel Xeon).", "r²SCAN relaxation of the stack in our DFT code, 10 runs (379 atoms): 376 to 595 s each on 16 vCPUs (AMD EPYC, Intel Xeon)."]}